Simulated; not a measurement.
{"formula": "Cs3AgCd2F9", "space_group": "P-3m1", "property": "Bader charges", "method": {"name": "r²SCAN, with Bader's analysis of the density", "program": "our DFT code", "known_error": "In our tests on over 100 crystals, our DFT code's and VASP's mean charges of an element differed by 0.01 e in the median, and by about 0.3 e at most, in perchlorates, where our DFT code's match a calculation with all the electrons."}, "notes": ["A Bader charge is not an oxidation state: in a salt it's usually smaller, and in an alloy it also counts how the atoms share the space.", "Our own script averages the atoms' charges, and gives any maximum of the density on a bond between two like atoms of a non-metal or metalloid to those atoms.", "Electrons between the atoms, as in an electride, count as an atom's unless the density has a maximum there.", "The remaining notes are on the crystal's structure and ground state.", "Without a U, r²SCAN can turn an insulating oxide or halide with moments into a metal.", "r²SCAN can give a metal moments that are too large, or that the real one lacks, and can choose the wrong order."], "caution": "The crystal's structure or ground state is in some doubt; see the notes after the results.", "structure": {"cell": {"a": 6.313, "c": 7.738}, "sites": [["Cs", "1a", 0, 0, 0], ["Cs", "2d", "1/3", "2/3", 0.3366], ["Ag", "1b", 0, 0, 0.5], ["Cd", "2d", "1/3", "2/3", 0.8338], ["F", "3e", 0.5, 0, 0], ["F", "6i", 0.1675, 0.8325, 0.667]], "relaxed_in": "r²SCAN", "starting_structure": "a calculated one from the Alexandria database"}, "values": {"mean_charges_e": {"Cs": 0.92, "Ag": 1.21, "Cd": 1.5, "F": -0.77}, "mean_basin_volumes_Å3": {"Cs": 31.4, "Ag": 14.9, "Cd": 13.8, "F": 14.5}}, "ground_state": {"method": "r²SCAN", "program": "our DFT code", "energy_above_hull_meV_per_atom": 29, "magnetic_order": "ferromagnetic", "kind_of_order_is_decided_in_this_method": false}, "notes_on_the_results": {"notes": ["The remaining notes are on the crystal's structure and ground state.", "The magnetic order is undecided, since the lowest states are too close to rank with confidence.", "The Ag ions lie on a symmetry axis and, by a rough count from the net moment, may have their d level partly filled. Uniform strains that split it led to no clearly lower state, but no run started from a Jahn–Teller distortion that alternates from ion to ion. So r²SCAN could have missed a gap that needs such a distortion, or an order of the orbitals or charges.", "The ground state's Fermi level lies about 0.2 eV below a gap of about 3.1 eV, with 1 hole between them for every 15 atoms."]}, "run_times": {"this_property": ["Our DFT code, r²SCAN single point with Bader charges (15 atoms, 486 k-points, spin-polarised): 43 s on 16 vCPUs (Intel Xeon)."]}}